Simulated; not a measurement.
{"title": "Diffusion of Mn through Ru₂Al₃, by Al vacancies", "series": ["Guests in Ru₂Al₃, on the Al site", "Mn in intermetallic compounds, on a host atom's site"], "method": "Plane-wave PAW DFT in our DFT code, in a neutral periodic cell of the ideal crystal, of fixed size, at 0 K, with no zero-point energy or spin–orbit coupling. The learned potential PET-MAD-S 1.6 proposed starting structures, and gives none of the values. r²SCAN relaxed them with quicker settings: a 2×2×2 k-mesh, a smearing of 0.2 eV, coarser grids, larger cores for a host's late metals, and plane waves that fade out around 390 eV. r²SCAN's energies are single points at those structures, on a 5×5×5 mesh (interpolated from a coarser one) with that cutoff at 510 eV and a search for lower electronic and magnetic states, and are extrapolated from a smearing of 0.1 eV to none. PBEsol, RPBE and optB86b-vdW gave single points on the coarse mesh, with spin only where r²SCAN has moments and with those structures stretched to each one's own lattice, and take r²SCAN's correction for the mesh.", "search": "The potential found 30 forms and tried 93 paths between them. r²SCAN then made 27 relaxations, screened the saddles that could matter by single points, and made 3 climbing-image elastic bands, from bent starts. No saddle's vibrations were calculated. The search allows one vacancy, within 5.0 Å of the guest, and at most one host atom on a wrong site, so it leaves out clusters of vacancies. This is diffusion through the perfect lattice, while in a real film grain boundaries are often much faster.", "definitions": "The migration barrier is the highest saddle of the lowest path found on which the guest can travel without end, over the defect's lowest form. The pair has to travel as a whole, so the vacancy must also get round the guest, or leave it and come back. A binding energy is positive where the two attract. The activation energies are the highest saddle over the lone guest on its site, with and without the cost of making the vacancy, and hold at low temperature while few guests are paired. But where a vacancy costs less than the binding energy, most guests on these sites are paired in equilibrium, so the one with equilibrium vacancies counts from the pair, and equals the migration barrier. Clusters aren't allowed for. A guest that prefers another sort of site has to pay that difference too. A removed host atom goes to a reservoir at either of two limits. Each is where the host meets that pure element (hexagonal close-packed Ru; face-centred cubic Al) or, if that comes first, where the other element's vacancies cost nothing. Each method has its own limits, which are named as in r²SCAN. These are outer bounds, which ignore antisites, the host's other compounds and any that the guest would form. A relaxation volume is by how much the defect would swell the crystal at a fixed shape (which the bulk modulus also assumes), and directions are on the conventional cell's three axes.", "known_errors": "Against measurements, the main method's activation energies with equilibrium vacancies, taken at a pure element's chemical potential or midway between the two and not at these records' narrower limits, were 51% off on average (2.25 eV, and at worst 101% too high, for Mo in MoSi₂) for 10 cases in TiC, ZrC, NbC, NiAl, MoSi₂, TiSi₂, CoSi₂ and TiN, and 9 were too high. That misses our mark for the values. The other functionals erred alike. The cell's size and the search's limits explain a part. The rest, which wasn't tested, is probably that real samples are off stoichiometry, and diffuse by clusters of defects or along boundaries. So diffusion in a real film may be many decades faster. The barrier wasn't checked apart from the other terms. In tests, a final mesh 1.6 times as dense moved 9 barriers by 0.01 eV on average (0.4% of their size, and 0.03 eV at most), and 21 vacancies' formation energies by 0.03 eV on average (1.4% of their size, and 0.13 eV at most). Cells of twice the size moved 14 barriers by 0.09 eV on average (3.0% of their size, and 0.39 eV at most), and 12 vacancies' formation energies by 0.07 eV on average (2.3% of their size, and 0.29 eV at most). VASP in our DFT code's place moved 7 barriers by 0.01 eV on average (0.3% of their size, and 0.02 eV at most), and 4 vacancies' formation energies by 0.01 eV on average (0.3% of their size, and 0.02 eV at most). The search can miss a lower path or form. Of 53 routes that a test searched again, twice as hard and with other potentials, 4 ended with a saddle or a resting form over 0.1 eV lower, and 2 with one that much higher, by up to 23% of the barrier. Binding energies are less sure in proportion. The denser mesh moved 7 of them by 0.03 eV on average (9% of their size, and 0.06 eV at most), and the larger cells moved 10 by 0.04 eV (10%, and 0.14 eV at most).", "doubts": ["Some of these results are doubtful; see the notes after them."], "host": {"name": "Ru₂Al₃", "structure": "Os₂Al₃ type", "space_group": "I4/mmm (139)", "r²SCAN lattice constants, Å": [3.077, 3.077, 14.287], "r²SCAN bulk modulus, GPa": 194, "supercell": "125 sites, at least 13.01 Å from their images", "formation energy, eV per atom": {"r²SCAN": -0.77, "PBEsol": -0.67, "RPBE": -0.67, "optB86b-vdW": -0.67}, "r²SCAN mean Bader charges, e": {"Ru": -2.96, "Al": 1.98}, "r²SCAN chemical potentials, in eV from the pure elements'": {"Ru-rich": {"Ru": 0.0, "Al": -1.28}, "Al-rich": {"Ru": -1.92, "Al": 0.0}}}, "values": {"migration barrier, eV": {"r²SCAN": 0.89, "PBEsol": 0.8, "RPBE": 0.75, "optB86b-vdW": 0.77}, "vacancy's formation energy, eV": {"against pure Al": {"r²SCAN": 3.28, "PBEsol": 3.15, "RPBE": 2.9, "optB86b-vdW": 2.98}, "Ru-rich": {"r²SCAN": 2.0, "PBEsol": 2.03, "RPBE": 1.77, "optB86b-vdW": 1.87}, "Al-rich": {"r²SCAN": 3.28, "PBEsol": 3.15, "RPBE": 2.9, "optB86b-vdW": 2.98}}, "activation energy with equilibrium vacancies, eV": {"Ru-rich": {"r²SCAN": 2.91, "PBEsol": 2.87, "RPBE": 2.55, "optB86b-vdW": 2.67}, "Al-rich": {"r²SCAN": 4.19, "PBEsol": 3.99, "RPBE": 3.67, "optB86b-vdW": 3.79}}, "binding energy of the lowest pair, eV": {"r²SCAN": -0.02, "PBEsol": -0.04, "RPBE": -0.02, "optB86b-vdW": -0.03}, "activation energy at a fixed concentration of vacancies, eV": {"r²SCAN": 0.91, "PBEsol": 0.84, "RPBE": 0.78, "optB86b-vdW": 0.8}, "the path's highest hop that moves the guest": {"in which": "the guest moves 2.29 Å", "its top over the lowest pair, eV": {"r²SCAN": 0.52, "PBEsol": 0.61, "RPBE": 0.48, "optB86b-vdW": 0.55}}, "directions": "That barrier is for travel within the (0 0 1) plane or any equivalent. A vacancy that goes further than 5.0 Å from the guest wasn't tried, and might open more directions at that barrier.", "migration barrier in all three dimensions (an upper bound), eV": {"r²SCAN": 3.54, "PBEsol": 3.29, "RPBE": 3.11, "optB86b-vdW": 3.18}, "agreement": "r²SCAN, PBEsol, RPBE and optB86b-vdW put the migration barrier from 0.75 to 0.89 eV, a spread of 16% of r²SCAN's value."}, "rates": {"about": "Each is log₁₀ of a rate in s⁻¹, as ν exp(−E/kT) with that functional's energy. ν is 5.2 THz, the frequency in a sine-shaped well of the limiting hop's r²SCAN height, length and mass. That leaves out the entropy and the number of equivalent hops, which can add two or more decades, and an error of 0.1 eV is 0.75 decades at 400 °C.", "one pair's passages over the highest saddle": {"100 °C": {"r²SCAN": 0.7, "PBEsol": 1.9, "RPBE": 2.5, "optB86b-vdW": 2.3}, "400 °C": {"r²SCAN": 6.1, "PBEsol": 6.7, "RPBE": 7.1, "optB86b-vdW": 6.9}, "800 °C": {"r²SCAN": 8.5, "PBEsol": 9.0, "RPBE": 9.2, "optB86b-vdW": 9.1}}}, "the lowest form, in r²SCAN": {"form": "The guest is on a site of Al, 0.01 Å from its centre. Empty site: Al (4.1 Å from the guest).", "guest's nearest atoms' distances, Å": {"Ru": [2.64, 2.64, 2.65, 2.65, 2.65, 2.65, 2.66, 2.66], "Al": [2.74, 2.77, 3.04, 3.05, 3.05, 3.08]}, "guest's Bader charge, e": 0.71, "guest's Bader volume, Å³": 10.4, "guest's moment, μB": 3.35, "relaxation volume, Å³": -6.1, "atoms around the guest (x y z from it, Å)": "Ru -1.52 -1.55 -1.50; Ru 1.52 -1.55 -1.50; Ru 1.54 -1.52 1.53; Ru -1.54 -1.52 1.53; Ru -1.54 1.55 -1.51; Ru 1.54 1.55 -1.51; Ru -1.54 1.55 1.51; Ru 1.54 1.55 1.51; Al 0.00 0.00 -2.74; Al 0.00 0.02 2.77; Al 0.00 -3.04 -0.02; Al 3.05 0.00 -0.01; Al -3.05 0.00 -0.01; Al 0.00 3.08 0.00"}, "the highest saddle, in r²SCAN": {"on a hop in which": "an atom of Al moves 2.43 Å", "that atom's nearest atoms' distances, Å": {"Ru": [2.45, 2.46, 3.06, 3.08, 3.1, 3.12], "Mn": [2.56], "Al": [2.58, 2.59, 2.59, 3.19]}, "guest's nearest atoms' distances, Å": {"Ru": [2.52, 2.52, 2.56, 2.62, 2.8], "Al": [2.56, 2.64, 2.65, 2.75, 2.84, 2.93, 3.02, 3.08]}, "guest's Bader charge, e": 0.35, "guest's Bader volume, Å³": 11.9, "guest's moment, μB": 3.38, "relaxation volume, Å³": -6.0, "atoms around the guest (x y z from it, Å)": "Ru -1.50 -1.52 1.34; Ru 1.62 1.48 1.23; Ru -1.51 1.58 1.34; Al 2.34 -0.74 -0.74; Ru 1.57 -1.51 1.46; Al -1.47 1.55 -1.56; Al -1.50 -1.51 -1.57; Al 1.60 1.60 -1.56; Ru 0.11 -0.01 -2.80; Al 0.03 0.05 2.84; Al 0.14 -2.92 -0.01; Al -3.02 0.03 0.06; Al 0.05 3.08 0.06"}, "path": {"about": "Energies here are r²SCAN's with the quicker settings, over form A, which is the lowest with the final ones. These hops can be repeated without end, and each round advances the guest by 1.54 Å along [0 1 0] on average.", "forms": {"A": {"energy, eV": 0.0, "form": "The guest is on a site of Al, 0.01 Å from its centre. Empty site: Al (4.1 Å from the guest)."}, "B": {"energy, eV": 0.09, "form": "The guest is on a site of Al, 0.04 Å from its centre. Empty site: Al (3.1 Å from the guest)."}, "C": {"energy, eV": 0.09, "form": "The guest is on a site of Al, 0.21 Å from its centre. Empty site: Al (2.5 Å from the guest)."}}, "hops": [{"from": "B", "to": "C", "in which": "an atom of Al moves 2.43 Å", "top, eV": 0.99}, {"from": "C", "to": "C", "in which": "the guest moves 2.29 Å", "top, eV": 0.63}, {"from": "C", "to": "B", "in which": "an atom of Al moves 2.43 Å", "top, eV": 0.99}]}, "notes_on_the_results": {"doubts": ["A host atom's hop limits the path, and atoms can take wrong sites well under its top. Cycles with two host atoms on wrong sites weren't tried, so the barrier is an upper bound."]}, "run_times": ["r²SCAN relaxation of the perfect supercell, in our DFT code (125 atoms): 48 s on 16 vCPUs (AMD EPYC).", "r²SCAN single points at the full cutoff, on the fine mesh with a search for lower electronic states, and on the coarse mesh, in our DFT code, 8 runs (124 to 125 atoms): 26 to 37 s each on one H100.", "single points in PBEsol, RPBE, optB86b-vdW, in our DFT code, 4 runs (124 to 125 atoms): 14 to 100 s each on one H100.", "relaxations of a reference crystal or molecule in each functional, in our DFT code, 8 runs (1 to 5 atoms): 6 to 80 s each on 8 vCPUs (AMD EPYC, AMD EPYC 9755, Intel Xeon).", "a search for forms and paths with the learned potential PET-MAD-S 1.6, which only proposes structures (124 atoms): 952 s on 8 vCPUs (AMD EPYC).", "a stretch of the search for the lowest path, which is many r²SCAN relaxations and elastic bands, in our DFT code (124 atoms): 169 s on one H100.", "a search for single sites' forms with the learned potential PET-MAD-S 1.6, which only proposes structures, 2 runs (124 to 125 atoms): 218 to 643 s each on 4 vCPUs (AMD EPYC).", "r²SCAN relaxations of one site, in our DFT code, 2 runs (124 to 125 atoms): 204 to 258 s each on 8 vCPUs (AMD EPYC)."]}